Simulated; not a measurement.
{"formula": "Zr2O(PO4)2", "space_group": "Cmce", "property": "lattice thermal conductivity", "of": {"temperature_K": 300}, "method": {"name": "the phonons' Boltzmann equation with three-phonon, four-phonon and isotope scattering, and wave-like tunnelling between branches, on forces from r²SCAN", "program": "The DFT code, phono3py 4.13 and FourPhonon 1.3, with our own scripts for the force constants", "known_error": "In our test of r²SCAN near 300 K on 44 crystals that are bonded in three dimensions, it lay typically 13% above single crystals' measured values and 50% above polycrystals', and one in ten was off by a factor of 2."}, "notes": ["The conductivity is a mean over directions, for the perfect lattice as it is at 0 K, whether or not that survives to this temperature.", "The force constants were fitted to the forces in 54 randomly displaced supercells, with Born charges found by perturbation theory with r²SCAN.", "The strongest bonds set the cubic forces' share, which says little of a loosely held atom.", "The carriers' medians are weighted by the heat that each mode carries, and that of the free path needn't be the product of the other two. These medians follow whichever modes still carry the heat, so more scattering can raise them.", "Branches are counted from the lowest at each wavevector.", "The phonons' mesh has 210 wavevectors, and a listed mode's share of the heat is that of all its equivalent wavevectors together. The modes nearest Γ also stand for the longer waves that the mesh misses, so their shares, and those of the lowest frequencies, depend on the mesh. The four-phonon rates are sampled at random, so the lifetime and share of a mode that is scattered mostly that way can be far off.", "Tunnelling between branches is in the conductivity, and is left out of the shares of the heat and of the medians.", "The grains' walls are taken to scatter every phonon. The values by axis within one grain have the bulk crystal's tunnelling.", "An element's sites are numbered in the order in which the structure lists them.", "Wavevectors q are in the reciprocal axes of the conventional cell.", "The remaining notes are on the crystal's structure and ground state.", "The gap in r²SCAN is typically 20 to 30% too narrow, by our tests."], "values": {"conductivity_W_per_m_K": 5.5, "conductivity_by_axis_W_per_m_K": {"a": 6.4, "b": 5.1, "c": 5.2}, "isotopically_pure_conductivity_W_per_m_K": 5.6, "conductivity_in_100_nm_grains_W_per_m_K": 4.0, "conductivity_by_axis_within_one_100_nm_grain_W_per_m_K": {"a": 4.4, "b": 3.7, "c": 3.8}, "frequency_below_which_heat_is_carried_in_100_nm_grains_cm-1": {"50%": 93, "90%": 253}, "percent_of_heat_by_the_lowest_three_branches_in_100_nm_grains": 49, "lattice_thermal_diffusivity_mm2_per_s": 2.7, "isochoric_heat_capacity_MJ_per_m3_K": 2.07, "heat_carriers": {"median_free_path_nm": 30, "median_speed_km_per_s": 3.4, "median_lifetime_ps": 5.9, "percent_of_heat_capacity_that_carries_half_the_heat": 0.91}, "frequency_below_which_heat_is_carried_cm-1": {"50%": 75, "90%": 217}, "percent_of_heat_by_frequency_cm-1": {"0 to 50": 27, "50 to 100": 41, "100 to 150": 14, "150 to 200": 7, "200 to 250": 4, "250 to 300": 2, "over 300": 5}, "percent_of_heat_by_branch": {"1": 31, "2": 26, "3": 5, "4": 4, "5": 2, "6": 4, "7 to 78": 29}, "modes_that_carry_the_most_heat": [{"branch": 1, "at": "q = (1/7, 0, 0)", "equivalent_wavevectors": 2, "frequency_cm-1": 23, "speed_km_per_s": 3.2, "lifetime_ps": 130, "percent_of_heat": 4.8}, {"branch": 1, "at": "q = (0, 1/5, 0)", "equivalent_wavevectors": 2, "frequency_cm-1": 24, "speed_km_per_s": 2.9, "lifetime_ps": 98, "percent_of_heat": 3.3}, {"branch": 2, "at": "q = (1/7, 0, 0)", "equivalent_wavevectors": 2, "frequency_cm-1": 28, "speed_km_per_s": 3.9, "lifetime_ps": 56, "percent_of_heat": 3.0}, {"branch": 1, "at": "q = (1/7, 1/5, 0)", "equivalent_wavevectors": 4, "frequency_cm-1": 41, "speed_km_per_s": 3.8, "lifetime_ps": 30, "percent_of_heat": 3.0}, {"branch": 2, "at": "q = (0, 0, 1/3)", "equivalent_wavevectors": 2, "frequency_cm-1": 37, "speed_km_per_s": 3.6, "lifetime_ps": 39, "percent_of_heat": 2.8}, {"branch": 7, "at": "q = (1/7, 1/5, 1/3)", "equivalent_wavevectors": 8, "frequency_cm-1": 108, "speed_km_per_s": 6.9, "lifetime_ps": 4.3, "percent_of_heat": 2.7}, {"branch": 1, "at": "q = (0, 1/5, 1/3)", "equivalent_wavevectors": 4, "frequency_cm-1": 43, "speed_km_per_s": 3.5, "lifetime_ps": 26, "percent_of_heat": 2.6}, {"branch": 1, "at": "q = (1/7, 0, 1/3)", "equivalent_wavevectors": 4, "frequency_cm-1": 44, "speed_km_per_s": 3.6, "lifetime_ps": 24, "percent_of_heat": 2.5}], "heat_capacity_weighted_anharmonic_linewidth_percent_of_frequency": 2.1, "cubic_forces_at_classical_thermal_displacements_percent_of_harmonic": 12, "four_phonon_percent_of_heat_carrying_phonons_scattering": 18, "tunnelling_percent_of_conductivity": 11}, "measured": ["Measured: thermal conductivity 4.01 W/(m K) (β, ceramic, 298 K, about 96% dense)."], "structure": {"cell": {"a": 6.666, "b": 8.704, "c": 11.925}, "sites": [["Zr", "8f", 0, 0.2057, 0.0627], ["P", "8f", 0, 0.1068, 0.3533], ["O", "4a", 0, 0, 0], ["O", "8f", 0, 0.0632, 0.6228], ["O", "8f", 0, 0.1383, 0.229], ["O", "16g", 0.1754, 0.1904, 0.415]], "relaxed_in": "r²SCAN", "starting_structure": "a measured one from the Crystallography Open Database"}, "ground_state": {"method": "r²SCAN", "program": "dft", "energy_above_hull_meV_per_atom": 0, "magnetic_order": "none"}, "notes_on_the_results": {"notes": ["The conductivity would be 25% higher without four-phonon scattering, and unchanged in the relaxation-time approximation.", "Our own correction for the longest sound waves, which phono3py's mesh samples poorly, gives 15% of the conductivity.", "Tunnelling isn't calculated again for the mean values without four-phonon scattering, with one isotope of each element and in grains, but is held at 0.59 W/(m K).", "By the fitted force constants, the lowest optical mode at Γ is 55 cm⁻¹, with 78% of its kinetic energy on O (42% on O2 and 31% on O4) and 13% on Zr; and the lowest mode of the waves that double the cell, at q = (0, 0, 1/2), is 48 cm⁻¹, moving the atoms mostly along a, with 49% of its kinetic energy on O (27% on O2 and 19% on O4), 35% on Zr and 16% on P.", "A separate calculation of its harmonic spectrum, by frozen waves, found no imaginary mode at its own wavevectors."]}, "run_times": {"this_property": ["Drawing of randomly displaced supercells: 2 s on 4 vCPUs (Intel Xeon).", "r²SCAN single point, 54 runs: from 7 s (78 atoms, 4 k-points) to 38 s (130 atoms, 2×2×2 k-mesh) on 16 vCPUs, summing to 13 min.", "r²SCAN single point, 4 runs (78 atoms, 2 k-points): 19 to 23 s each on 4 vCPUs (AMD EPYC), summing to 86 s.", "r²SCAN DFPT permittivity and Born charges with their ground state (26 atoms, 30 k-points, further k-points of its own for the field's response): 29 s on 16 vCPUs (AMD EPYC).", "phono3py and FourPhonon, phonon Boltzmann transport with three-phonon scattering and randomly sampled four-phonon processes, after a fit of force constants to given forces (26 atoms, 210 three-phonon q-points): 4.0 min on 16 vCPUs (AMD EPYC).", "Together these used 4.8 vCPU-hours."]}}